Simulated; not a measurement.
{"formula": "Sr4Fe3ReO12", "space_group": "Im-3m", "property": "band gap", "method": {"name": "HSE06, without phonons or spin–orbit coupling, but for the values that name the coupling", "program": "dft", "known_error": "In our tests on 44 magnetic insulators of 3d metals, HSE06 missed the measured gap, mostly an edge of absorption, by 0.7 eV on average, and was usually too wide."}, "notes": ["That is with the moments along c, and is only an estimate, since a magnet's band edges may be other states in the two methods.", "The remaining notes are on the crystal's structure and ground state.", "r²SCAN+U can choose the wrong magnetic order, or give one to a crystal that really has none."], "caution": "The crystal's structure or ground state is in some doubt; see the notes after the results.", "values": {"band_gap_eV": 1.46, "gap_type": null, "least_direct_gap_eV": null, "band_gap_with_spin_orbit_eV": 1.32, "sizes_of_the_largest_moments_within_atomic_spheres_μB": {"Fe": 3.95}}, "structure": {"cell": {"a": 7.89}, "sites": [["Sr", "8c", 0.25, 0.25, 0.25], ["Fe", "6b", 0, 0.5, 0.5], ["Re", "2a", 0, 0, 0], ["O", "12d", 0.25, 0, 0.5], ["O", "12e", 0.2357, 0, 0]], "relaxed_in": "r²SCAN+U (U = 2.5 eV on Fe)", "starting_structure": "a calculated one from the Materials Project"}, "ground_state": {"method": "r²SCAN+U", "program": "dft", "energy_above_hull_meV_per_atom": 13, "band_gap_eV": 0.69, "band_gap_with_spin_orbit_eV": 0.56, "magnetic_order": "antiferromagnetic"}, "notes_on_the_results": {"notes": ["Whether the gap is direct is left open, since the calculated cell, of 40 atoms, is nearly 8 copies of a smaller one, whose bands it folds together.", "The gap with spin–orbit coupling is HSE06's, less the 0.14 eV that the coupling takes from the gap in r²SCAN+U on this structure.", "The remaining notes are on the crystal's structure and ground state.", "The ground state's band edges weren't searched for again with spin–orbit coupling, so its gap with that may be too wide."]}, "run_times": {"this_property": ["HSE06 single point with band energies (40 atoms, 3×3×3 k-mesh, bands at 3 k-points, spin-polarised): 85 s on 32 vCPUs (Intel Xeon)."]}}